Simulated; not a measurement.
{"formula": "MnSc2Se4", "space_group": "Fd-3m", "property": "infrared spectrum", "method": {"name": "r²SCAN, from the harmonic vibrations at Γ and the Born charges, with those charges from Berry phases, and with the electronic permittivity in PBEsol+U (U = 3.9 eV on Mn)", "program": "dft", "known_error": "In our tests of r²SCAN on 200 measured infrared and Raman lines of 41 crystals, half of the frequencies were within 1.6% and nine in ten within 7%, soft ones worst, but no intensity was compared with a measurement; none of those tests was on a magnet."}, "notes": ["By symmetry, the optical modes are A1g + Eg + 3T2g, seen in Raman spectra alone; 4T1u, seen in infrared spectra alone; and 2A2u + 2Eu + T1g + 2T2u, seen in neither.", "Only a few kinds of bond are examined in naming a mode's motion, so it may also stretch others.", "The magnetic order has less symmetry than the atoms, and the modes are averaged over its domains, so any splitting that it causes is left out.", "The lines are at their harmonic, transverse frequencies. Stability away from Γ wasn't calculated. Intensities are areas, averaged over directions and for a mole of the formula as it's written. A relative one has the largest as 100, and is null where symmetry forbids the line. Only the main shares of the kinetic energy are given.", "The remaining notes are on the crystal's structure and ground state.", "r²SCAN can choose the wrong magnetic order, or give one to a crystal that really has none."], "caution": "Some of these results are doubtful; see the notes after them.", "values": {"infrared_active_lines": 4, "strongest_line_cm-1": 188, "its_intensity_km_per_mol": 1681, "total_intensity_km_per_mol": 3133, "highest_polar_longitudinal_frequency_cm-1": 298, "lines": [{"frequency_cm-1": 70, "symmetry": "T2u", "relative_intensity": null, "raman_active": false, "kinetic_energy": "Se 70%, Sc 30%"}, {"frequency_cm-1": 83, "symmetry": "T1u", "relative_intensity": 2, "raman_active": false, "kinetic_energy": "Se 59%, Mn 28%"}, {"frequency_cm-1": 107, "symmetry": "Eu", "relative_intensity": null, "raman_active": false, "kinetic_energy": "Se 63%, Sc 37%"}, {"frequency_cm-1": 112, "symmetry": "T2g", "relative_intensity": null, "raman_active": true, "kinetic_energy": "Se 51%, Mn 49%"}, {"frequency_cm-1": 121, "symmetry": "T1g", "relative_intensity": null, "raman_active": false, "kinetic_energy": "Se 100%"}, {"frequency_cm-1": 125, "symmetry": "Eg", "relative_intensity": null, "raman_active": true, "kinetic_energy": "Se 100%"}, {"frequency_cm-1": 161, "symmetry": "T2g", "relative_intensity": null, "raman_active": true, "kinetic_energy": "Se 94%"}, {"frequency_cm-1": 184, "symmetry": "A2u", "relative_intensity": null, "raman_active": false, "kinetic_energy": "Se 90%"}, {"frequency_cm-1": 187, "symmetry": "T2u", "relative_intensity": null, "raman_active": false, "kinetic_energy": "Sc 70%, Se 30%"}, {"frequency_cm-1": 188, "symmetry": "T1u", "relative_intensity": 100, "raman_active": false, "kinetic_energy": "Sc 74%, Se 23%"}, {"frequency_cm-1": 194, "symmetry": "Eu", "relative_intensity": null, "raman_active": false, "kinetic_energy": "Sc 63%, Se 37%"}, {"frequency_cm-1": 208, "symmetry": "T1u", "relative_intensity": 65, "raman_active": false, "kinetic_energy": "Mn 56%, Se 38%", "motion": "stretches Mn–Se"}, {"frequency_cm-1": 212, "symmetry": "A1g", "relative_intensity": null, "raman_active": true, "kinetic_energy": "Se 100%"}, {"frequency_cm-1": 217, "symmetry": "T2g", "relative_intensity": null, "raman_active": true, "kinetic_energy": "Se 54%, Mn 46%", "motion": "stretches Mn–Se"}, {"frequency_cm-1": 279, "symmetry": "T1u", "relative_intensity": 20, "raman_active": false, "kinetic_energy": "Sc 87%"}, {"frequency_cm-1": 299, "symmetry": "A2u", "relative_intensity": null, "raman_active": false, "kinetic_energy": "Sc 90%"}]}, "structure": {"origin_choice": 2, "cell": {"a": 11.119}, "sites": [["Mn", "8a", 0.125, 0.125, 0.125], ["Sc", "16d", 0.5, 0.5, 0.5], ["Se", "32e", 0.2564, 0.2564, 0.2564]], "relaxed_in": "r²SCAN", "starting_structure": "a calculated one from the Materials Project"}, "ground_state": {"method": "r²SCAN", "program": "dft", "energy_above_hull_meV_per_atom": 0, "magnetic_order": "antiferromagnetic"}, "notes_on_the_results": {"notes": ["HSE06 gave no electronic permittivity. The response to a field didn't converge with the k-points of our usual mesh, and no finer one was run. So PBEsol stood in for HSE06, with a U of 3.9 eV on Mn. In our tests PBEsol+U's value was 8 to 34% above HSE06's in seven magnets, and 81% in one with a narrow gap, so it doesn't compare well with another crystal's in HSE06.", "The Born charges, as means over directions and each element's atoms, are 2.45 for Mn, 3.71 for Sc and −2.47 for Se. A line's dipole needn't follow from the mean Born charges, since their principal values run from 3.06 to 5.01 for Sc. A flat surface's strongest phonon polariton, at which the permittivity is −1, lies at 294 cm⁻¹.", "The remaining notes are on the crystal's structure and ground state.", "Without a U, the gap in r²SCAN of a compound with moments on an open d shell can be several times too narrow."]}, "run_times": {"this_property": ["r²SCAN finite-difference Γ-point phonons with their ground state (28 atoms, 36 k-points, spin-polarised): 35 min on 16 vCPUs (AMD EPYC).", "r²SCAN single point with Berry-phase polarisation, 16 runs (28 atoms, 100 k-points, spin-polarised): 4.8 to 13 min each on 16 vCPUs (AMD EPYC), summing to 2.6 h.", "HSE06 single point (28 atoms, 18 k-points, spin-polarised): 82 s on 16 vCPUs (AMD EPYC).", "HSE06 DFPT permittivity and Born charges with their ground state (28 atoms, 18 k-points, spin-polarised): 4.4 h on 32 vCPUs (AMD EPYC).", "PBEsol+U single point (28 atoms, 18 k-points, spin-polarised): 29 s on 4 vCPUs (AMD EPYC).", "PBEsol+U single point (28 atoms, 64 k-points, spin-polarised): 32 s on 16 vCPUs (AMD EPYC).", "PBEsol+U single point with band energies, 2 runs (28 atoms, 64 k-points, spin-polarised): 33 s (bands at 7 k-points) and 1.7 min (bands at 104 k-points) on 16 vCPUs (AMD EPYC).", "PBEsol+U DFPT permittivity and Born charges with their ground state (28 atoms, 36 k-points, 384-point k-mesh for the field's response in a reduced basis, spin-polarised): 22 min on 32 vCPUs (Intel Xeon).", "Together these used 205 vCPU-hours."]}}